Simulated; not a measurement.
{"formula": "Sc4MgNi5", "space_group": "P4/mmm", "property": "orbital make-up of the electronic states", "method": {"name": "r²SCAN, with Löwdin's projections of the states", "program": "our DFT code", "known_error": "In our tests on 61 crystals, our DFT code and VASP agreed within 0.05 eV on a centre and 1 point on a share nine times in ten, but another choice of orbitals often changes a share by 10 to 60% of itself, and typically moves a centre by 0.1 eV, or by 0.3 for an early metal's d and 0.7 for a metal's p."}, "notes": ["Our DFT code projects the states on free atoms' orbitals, made orthogonal by Löwdin's method, and our own script averages over energy, so counts and shares are approximate.", "A shell's centre is the mean energy of the middle 80% of its filled states, over all its element's atoms, and its marks are the means around their 10% and 90% points. Its count includes its share of the bonds, so a formally empty shell has one too.", "Energies are from the Fermi level, and states are counted down to −12 eV, or −17 for Sc 3d. A shell may have gaps between its marks, so its centre is a mean and needn't be a level. Weight in a distant band can pull a mark far out, and the centre too.", "Densities of states are of both spins, and are converged to about 5%, except beside narrow peaks and in dips. Those at the Fermi level are averaged over about 0.1 eV, so beside a steep edge they take in its tail.", "The rest of the states lies in shells that aren't named, such as most elements' outer s, or in no orbital, as between the atoms. Most metals' empty p shells aren't projected on, so their neighbours' counts and shares take in part of that weight.", "The d shell of Sc is wide enough to take in part of the neighbours' states, so its weight in the filled states and at the Fermi level can be too high."], "structure": {"cell": {"a": 3.133, "c": 15.526}, "sites": [["Sc", "2g", 0, 0, 0.1942], ["Sc", "2g", 0, 0, 0.3979], ["Mg", "1a", 0, 0, 0], ["Ni", "1d", 0.5, 0.5, 0.5], ["Ni", "2h", 0.5, 0.5, 0.0974], ["Ni", "2h", 0.5, 0.5, 0.2957]], "relaxed_in": "r²SCAN", "starting_structure": "a calculated one from the Alexandria database"}, "values": {"filled_shells": {"Sc 3d": {"electrons_per_atom": 2.0, "centre_eV": -2.2, "lower_mark_eV": -3.7, "upper_mark_eV": -0.5}, "Ni 3d": {"electrons_per_atom": 8.9, "centre_eV": -2.01, "lower_mark_eV": -2.9, "upper_mark_eV": -1.2}}, "states_at_the_fermi_level_per_eV_per_atom": 0.57, "mean_states_per_eV_per_atom_in_ranges_from_the_fermi_level": {"−1.5 to 0 eV": 0.76, "−0.3 to 0 eV": 0.63, "0 to 0.3 eV": 0.59, "0 to 1.5 eV": 0.83}, "shares_at_the_fermi_level_percent": {"Ni 3d": 37, "Sc 3d": 35, "the rest": 28}, "states_at_the_fermi_level_per_eV_per_atom_of_its_element": {"Sc 3d": 0.49, "Ni 3d": 0.42}}, "ground_state": {"method": "r²SCAN", "program": "our DFT code", "energy_above_hull_meV_per_atom": 31, "magnetic_order": "none"}, "notes_on_the_results": {"notes": ["Within 1.5 eV of the Fermi level the density of states, per eV and atom and averaged over about 0.1 eV, is highest (2.63) at the lower end of that range. Within 1.5 eV of the Fermi level it is lowest (0.37) at −0.70 eV."]}, "run_times": {"this_property": ["Our DFT code, r²SCAN single point with density of states (10 atoms, 363 k-points, 2,205-point k-mesh for the density of states): 18 s on 16 vCPUs (AMD EPYC)."]}}